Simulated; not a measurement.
{"formula": "ZrOTe", "space_group": "P4/nmm", "property": "point defect", "of": {"defect": "O vacancy"}, "method": {"name": "r²SCAN+rVV10 supercell at one k-point, searched from several starting structures in PBEsol, corrected for its size, and set against HSE06's band edges", "program": "VASP 6.6.1, with our DFT code for the band edges and the permittivity, and pydefect 0.10.1 for the correction", "known_error": "Seven anion vacancies' levels were 0.6 eV from measured ones on average; formation energies were 0.5 eV off for Schottky and Frenkel pairs, nearly all in halides, and a like calculation of neutral oxygen vacancies was 0.8 eV off."}, "notes": ["Charges from +2 to 0 were calculated, in a supercell of 48 atoms whose images lie 10.3 Å apart. There, at one mean-value k-point, away from Γ, VASP relaxed five defect structures with PBEsol, and then, with r²SCAN+rVV10, the best at each charge that the defect held. A relaxation stops, often at its first step in the second functional, once it is predicted to gain under 4 meV more in the first or 8 meV in the second, and that gain is counted. One that runs out of steps may have up to 50 meV left. The size correction (after Kumagai and Oba) uses a static permittivity of 11 to 24 by axis.", "O₂ is taken as no richer than at 1000 K and 1 bar, and all else is at 0 K.", "The remaining notes are on the crystal's structure and ground state.", "With spin–orbit coupling a gap in r²SCAN+rVV10 is usually too narrow, so it needn't be nearer the real one than the gap without."], "caution": "Some of these results are doubtful; see the notes after them.", "structure": {"origin_choice": 2, "cell": {"a": 3.646, "c": 8.987}, "sites": [["Zr", "2c", 0.25, 0.25, 0.1334], ["O", "2a", 0.75, 0.25, 0], ["Te", "2c", 0.25, 0.25, 0.6818]], "relaxed_in": "r²SCAN+rVV10", "starting_structure": "a calculated one from the Alexandria database"}, "values": {"host_band_gap_eV": 1.29, "stable_charges": [0], "further_charges_may_be_stable": true, "transition_levels": [], "formation_energy_with_fermi_level_at_valence_band_top_eV": {"0": 0.26}, "formation_energy_with_fermi_level_in_mid_gap_eV": 0.26, "growth_for_these_energies": {"favours_the_defect": "most", "chemical_potentials_from_elements_at_0_K_eV": {"O": -5.03}, "in_equilibrium_with": ["the phases into which the crystal would decompose, in its place", "solid ZrO₂ from the Materials Project", "solid ZrTe₂ from the Materials Project", "solid Zr₅Te₈ (structure by analogy)"]}, "opposite_growth": {"chemical_potentials_from_elements_at_0_K_eV": {"O": -4.27}, "in_equilibrium_with": ["the phases into which the crystal would decompose, in its place", "solid ZrO₂ from the Materials Project", "solid ZrTe₂ from the Materials Project", "solid ZrTe₃ from the Materials Project"], "adds_to_formation_energy_eV": 0.75}}, "ground_state": {"method": "r²SCAN+rVV10", "program": "our DFT code", "energy_above_hull_meV_per_atom": 21, "magnetic_order": "none"}, "notes_on_the_results": {"notes": ["Aligned by the mean electrostatic potential, HSE06's valence-band top lies 0.21 eV below r²SCAN+rVV10's, and its conduction-band bottom 0.25 eV above r²SCAN+rVV10's, whose gap is 0.84 eV with the supercell's settings. These values leave out spin–orbit coupling, which narrows the ground state's gap by 0.23 eV. Unless it is said below, a deep level stays put while those edges move, so its depth changes by that edge's shift.", "The defect is neutral at every Fermi level, with no level in the gap.", "At a charge of 0, its 4 nearest Zr (at first 2.18 Å away) move by under 0.05 Å on average, and its 4 nearest O (at first 2.58 Å away) move about 0.05 Å inwards.", "These energies put the crystal 21 meV per atom above its competing phases of other formulas, which is within the functional's error, so it is taken as level with them, which narrows the chemical potentials' range or fixes them.", "No run was made at a negative charge, since the search stops where PBEsol shows no level of the defect's own for more electrons, so such a state isn't ruled out.", "The remaining notes are on the crystal's structure and ground state.", "At its size, the gap in r²SCAN+rVV10 is typically 20 to 40% too narrow, by our tests, and can be under half the real one."]}, "run_times": {"this_property": ["Our DFT code, r²SCAN single point, 2 runs (6 atoms): 6 s (100 k-points) and 6 s (294 k-points) on 4 vCPUs (AMD EPYC).", "Our DFT code, r²SCAN single point with band energies, 2 runs (6 atoms, 196 k-points): 7 s (bands at 17 k-points) and 11 s (bands at 123 k-points) on 4 vCPUs (AMD EPYC).", "Our DFT code, HSE06 single point with band energies (6 atoms, 128 k-points, bands at 2 k-points): 37 s on 16 vCPUs (Intel Xeon).", "Our DFT code, r²SCAN single point with band energies (6 atoms, 144 k-points, bands at 4 k-points): 7 s on 4 vCPUs (Intel Xeon).", "Our DFT code, r²SCAN DFPT Γ-point phonons, permittivity and Born charges with their ground state (6 atoms, 196 k-points, 1,176-point k-mesh for the density and further k-points of its own for the field's response): 56 s on 16 vCPUs (Intel Xeon).", "pydefect, finite-size charge corrections, 3 runs: 2 to 3 s each on 4 vCPUs (AMD EPYC), summing to 7 s.", "Its runs, timed or not, include those on the perfect crystal, and any on an element, but not those behind its hull of competing phases."]}}